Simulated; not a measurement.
{"formula": "Sc5Si3", "space_group": "P6_3/mcm", "property": "Raman spectrum", "method": {"name": "harmonic modes at Γ, from force constants by perturbation theory in r²SCAN", "program": "The DFT code, with our own scripts for the modes and their symmetries", "known_error": "In our tests on 8 metals, half of 23 measured Raman lines were met within 2.1%, but three were 13 to 15% off."}, "notes": ["The lines' areas aren't calculated.", "The k-points can move a metal's low modes far: in our tests a denser mesh raised one by half in one metal, and made a large imaginary one real in another."], "caution": "Some of these results are doubtful; see the notes after them.", "structure": {"cell": {"a": 7.889, "c": 5.833}, "sites": [["Sc", "4d", "1/3", "2/3", 0], ["Sc", "6g", 0.2421, 0, 0.25], ["Si", "6g", 0.6058, 0, 0.25]], "relaxed_in": "r²SCAN", "starting_structure": "a calculated one from the Materials Project"}, "values": {"lines_allowed_by_symmetry": 10, "strongest_line_cm-1": null, "strongest_line_percent_of_area": null, "strongest_line_efficiency_1e-9_per_cm_per_sr": null, "total_efficiency_1e-9_per_cm_per_sr": null, "lines": [{"frequency_cm-1": 47, "symmetry": "E1g", "kinetic_energy_and_motion": "Sc 60%, Si 40%"}, {"frequency_cm-1": 139, "symmetry": "E1g", "kinetic_energy_and_motion": "Sc 96%"}, {"frequency_cm-1": 155, "symmetry": "E2g", "kinetic_energy_and_motion": "Sc 94%"}, {"frequency_cm-1": 167, "symmetry": "E2g", "kinetic_energy_and_motion": "Sc 80%, Si 20%"}, {"frequency_cm-1": 205, "symmetry": "A1g", "kinetic_energy_and_motion": "Sc 87%"}, {"frequency_cm-1": 243, "symmetry": "E2g", "kinetic_energy_and_motion": "Sc 85%, Si 15%"}, {"frequency_cm-1": 259, "symmetry": "E1g", "kinetic_energy_and_motion": "Si 56%, Sc 44%; stretches Sc–Si"}, {"frequency_cm-1": 298, "symmetry": "A1g", "kinetic_energy_and_motion": "Si 87%; stretches Sc–Si"}, {"frequency_cm-1": 311, "symmetry": "E2g", "kinetic_energy_and_motion": "Si 92%; stretches Sc–Si"}, {"frequency_cm-1": 324, "symmetry": "E2g", "kinetic_energy_and_motion": "Si 65%, Sc 35%; stretches Sc–Si"}], "optical_modes_by_where_symmetry_allows_them": {"Raman": "2A1g + 3E1g + 5E2g", "infrared": "2A2u + 4E1u", "neither Raman nor infrared": "3A2g + B1g + 3B1u + 2B2g + 2B2u + 3E2u"}}, "ground_state": {"method": "r²SCAN", "program": "dft", "energy_above_hull_meV_per_atom": 0, "magnetic_order": "none"}, "notes_on_the_results": {"notes": ["In r²SCAN the crystal has no gap, so any laser would be in resonance.", "A separate calculation of its harmonic spectrum, by frozen waves, found no imaginary mode at its own wavevectors.", "The remaining notes are on the crystal's structure and ground state.", "Learned potentials relaxed some other structures of this formula and put them higher, and DFT didn't calculate them, so one may still be lower."]}, "run_times": {"this_property": ["r²SCAN DFPT Γ-point phonons with their ground state (16 atoms, 441 k-points): 15 min on 16 vCPUs (AMD EPYC)."]}}